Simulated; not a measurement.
{"formula": "NH4AsO2", "space_group": "P2_1/c", "property": "Bader charges", "method": {"name": "r²SCAN+rVV10, with Bader's analysis of the density", "program": "our DFT code", "known_error": "In our tests on over 100 crystals, our DFT code's and VASP's mean charges of an element differed by 0.01 e in the median, and by about 0.3 e at most, in perchlorates, where our DFT code's match a calculation with all the electrons."}, "notes": ["A Bader charge is not an oxidation state: in a salt it's usually smaller, and in an alloy it also counts how the atoms share the space.", "Our own script averages the atoms' charges, and gives any maximum of the density on a bond between two like atoms of a non-metal or metalloid to those atoms.", "The remaining notes are on the crystal's structure and ground state.", "The gap in r²SCAN+rVV10 is typically 20 to 30% too narrow, by our tests."], "values": {"mean_charges_e": {"N": -1.26, "H": 0.51, "As": 1.76, "O": -1.26}, "mean_basin_volumes_Å3": {"N": 16.0, "H": 2.3, "As": 18.7, "O": 15.0}}, "structure": {"cell": {"a": 5.129, "b": 4.746, "c": 12.138, "beta": 87.51}, "sites": [["N", "4e", 0.2475, 0.2456, 0.4955], ["H", "4e", 0.0922, 0.251, 0.9433], ["H", "4e", 0.2395, 0.063, 0.5438], ["H", "4e", 0.2382, 0.0772, 0.0471], ["H", "4e", 0.422, 0.2502, 0.9493], ["As", "4e", 0.2835, 0.7236, 0.2491], ["O", "4e", 0.2346, 0.7428, 0.6099], ["O", "4e", 0.3823, 0.144, 0.7497]], "relaxed_in": "r²SCAN+rVV10", "starting_structure": "a measured one from the Crystallography Open Database"}, "ground_state": {"method": "r²SCAN+rVV10", "program": "our DFT code", "energy_above_hull_meV_per_atom": 0, "magnetic_order": "none"}, "notes_on_the_results": {"notes": ["The remaining notes are on the crystal's structure and ground state.", "Its volume ends 6% smaller than in the measured structure from which it began. The calculation leaves out thermal and zero-point expansion."]}, "run_times": {"this_property": ["Our DFT code, r²SCAN+rVV10 single point with Bader charges (32 atoms, 128 k-points): 11 s on 16 vCPUs (AMD EPYC)."]}}